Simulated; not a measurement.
{"formula": "SrCaIrO6", "space_group": "P-31c", "property": "Mössbauer parameters", "of": {"nucleus": "193Ir"}, "method": {"name": "r²SCAN", "program": "dft", "known_error": "These runs use the DFT code's usual PAW data, as the ground state did."}, "notes": ["The hyperfine field rests on the calculated magnetic order, leaves out its orbital and dipolar parts, which can be as large, and isn't given as a value. It has hardly been tested at this nucleus, and may be several times off.", "Spin–orbit coupling is left out, which can move the gradients at and beside Ir. In our tests it moved some heavy elements' by next to nothing, and Bi's in Bi₂Se₃ by over half.", "The gradients are those of the magnetic state, whose order, uneven filling of the orbitals or slight distortion can give a site a gradient or an asymmetry that the structure's symmetry forbids.", "The gradient at Ir depends on how its open d shell is filled, which spin–orbit coupling, left out here, can change. In our tests on four salts of Fe with nearly degenerate d orbitals, the splittings were mostly 1.6 to 3 times too large.", "The remaining notes are on the crystal's structure and ground state.", "Without a U, r²SCAN can turn an insulating oxide or halide with moments into a metal.", "The magnetic orders were compared without spin–orbit coupling, which is strong on Ir, and can change which is lowest.", "r²SCAN can give a metal moments that are too large, or that the real one lacks, and can choose the wrong order."], "caution": "The crystal's structure or ground state is in some doubt; see the notes after the results.", "structure": {"cell": {"a": 5.594, "c": 9.994}, "sites": [["Sr", "2b", 0, 0, 0], ["Ca", "2c", "1/3", "2/3", 0.25], ["Ir", "2d", "2/3", "1/3", 0.25], ["O", "12i", 0.0579, 0.3944, 0.6434]], "relaxed_in": "r²SCAN", "starting_structure": "a calculated one from the Alexandria database"}, "values": {"sites": {"Ir": {"isomer_shift_mm_per_s": 2.44, "quadrupole_splitting_mm_per_s": 1.0, "Vzz_1e21_V_per_m2": 6.52, "asymmetry": 0, "Vzz_axis": "along c", "contact_hyperfine_field_T": null}}}, "ground_state": {"method": "r²SCAN", "program": "dft", "energy_above_hull_meV_per_atom": 164, "magnetic_order": "ferromagnetic"}, "notes_on_the_results": {"notes": ["The parameters are for atoms at rest. Velocities are for the γ ray of 73 keV. The splitting has the sign of eQVzz, for the ground level's tabulated quadrupole moment Q of +751 mb (Stone, IAEA, INDC(NDS)-0833, 2021).", "At Ir the calculation gives a contact hyperfine field of −35.4 T, counted as positive along the crystal's net spin moment.", "By Löwdin's projections in the DFT code, Ir's d orbitals hold 6.33 electrons, and dxy + dx²−y² − (dxz + dyz)/2 − dz² is +0.04, with z along the axis of Vzz. These counts move charge from anions to cations, so they compare only between sites with like neighbours, and to about 0.03 electron. A positive imbalance makes Vzz more positive, but uneven p orbitals, which aren't counted, often outweigh it.", "The isomer shift is against Ir metal, from the density at the nucleus by a straight line that is fitted to the measured shifts of 7 sites. So few sites make the known error itself unsure, and five of them are complex ions, which we calculated in salts of our own choice.", "The remaining notes are on the crystal's structure and ground state.", "The Ir ions lie on a symmetry axis and, by a rough count from the net moment, may have their d level partly filled. Uniform strains that split it led to no clearly lower state, but no run started from a Jahn–Teller distortion that alternates from ion to ion. So r²SCAN could have missed a gap that needs such a distortion, or an order of the orbitals or charges."]}, "run_times": {"this_property": ["r²SCAN single point with electric field gradients (18 atoms, 1,008 k-points, spin-polarised): 33 s on 16 vCPUs (Intel Xeon).", "r²SCAN single point with electric field gradients on a coarser k-mesh as a check (18 atoms, 405 k-points, spin-polarised): 88 s on 4 vCPUs (Intel Xeon).", "r²SCAN single point (18 atoms, 384 k-points, spin-polarised): 43 s on 16 vCPUs (AMD EPYC).", "Together these used 26 vCPU-minutes."]}}